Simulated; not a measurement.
{"formula": "Mn3N2", "space_group": "I4/mmm", "property": "relaxed structure and formation energy", "method": {"name": "r²SCAN", "program": "dft", "known_error": "On magnetic metals in our tests, it missed measured formation enthalpies by 0.08 eV per atom and volumes by 2% on average. Its competing phases and elements may have used any of our builds. Put on one zero, their energies agreed within 0.13 meV per atom in nine of ten, but about one magnetic run in fifty ended in another state."}, "notes": ["A learned potential took the relaxation's first steps, and DFT finished it. No distortion of lower symmetry was looked for, except any that an order of spins or orbitals brings, so the crystal may be unstable against one.", "The hull is built from a list of measured and predicted phases of these elements, in the same method. Most of those were relaxed by a learned potential and then loosely by DFT, which in a few left the potential's cell as it was.", "In our tests the cohesive energies of 22 transition metals missed by 0.4 eV per atom on average, and a compound carries its elements' errors in proportion.", "The states at the Fermi level are averaged over about 0.1 eV.", "A label such as Mn1 counts that element's sites, in the structure's order.", "The formation energy is relative to antiferromagnetic δ-Mn (lower in r²SCAN than its usual form) and N₂ molecules.", "r²SCAN can give a metal moments that are too large, or that the real one lacks, and can choose the wrong order.", "r²SCAN's large moments on Mn made several metals' volumes over 5% too large in our tests."], "values": {"formation_energy_eV_per_atom": -0.585, "energy_above_hull_meV_per_atom": 0, "cohesive_energy_eV_per_atom": 4.44, "band_gap_eV": 0.0, "states_at_fermi_level_per_eV_per_atom": 0.28, "unenhanced_sommerfeld_coefficient_mJ_per_K2_per_mol_of_atoms": 0.66, "density_g_per_cm3": 6.05, "volume_Å3_per_atom": 10.58, "magnetic_order": "antiferromagnetic", "kind_of_order_is_decided_in_this_method": true, "net_moment_μB_per_formula_unit": 0.0, "dimensions_of_bonding": 3, "is_polar": false, "nearest_neighbours_Å": {"Mn–N": 1.93}, "neighbours": {"Mn1": "2 N at 1.93 Å (180° apart) and 12 Mn (8 at 2.90 and 4 at 2.96 Å)", "Mn2": "5 N (1 at 2.09 and 4 at 2.10 Å) and 12 Mn (8 at 2.90 and 4 at 2.96 Å)", "N": "6 Mn (1 at 1.93, 1 at 2.09 and 4 at 2.10 Å)"}, "lowest_mixture_of_other_formulas": [{"formula": "Mn2N", "space_group": "P4_2/mnm", "share_of_atoms": 0.6, "formation_energy_eV_per_atom": -0.489, "structure_is_by_analogy": true}, {"formula": "MnN", "space_group": "Fm-3m", "share_of_atoms": 0.4, "formation_energy_eV_per_atom": -0.587, "structure_is_from": "the Materials Project"}], "energy_above_that_mixture_meV_per_atom": -57}, "measured": ["The measured enthalpy of formation is −0.403 ± 0.016 eV per atom, for the composition Mn₃N₁.₉₅, by oxide melt solution calorimetry, taken here to be of the form with space group I4/mmm (Tessier et al., Zeitschrift für Anorganische und Allgemeine Chemie, 2001).", "The measured magnetic order is antiferromagnetic (quoted by Zhang et al., Materials, 2022).", "The measured Néel temperature is 927 K (quoted by Zhang et al., Materials, 2022).", "The measured direction of the moments is in the basal plane, at room temperature, by neutron diffraction, on a powder (Leineweber et al., Journal of Materials Chemistry, 2000).", "A measured enthalpy of formation is usually for about 298 K, and from the elements in their standard states. It includes zero-point motion and the heat that the compound and its elements take up from 0 K, which a calculated formation energy leaves out.", "A real order can be non-collinear, or repeat over a longer distance than any of the few arrangements that are calculated.", "Measured: formation enthalpy -191.6 kJ/mol, or -0.39722 eV/atom (η, 298 K).", "Measured: formation enthalpy -204.2 kJ/mol (tetragonal).", "Measured: formation enthalpy -191.63 kJ/mol (298 K)."], "structure": {"cell": {"a": 2.962, "c": 12.055}, "sites": [["Mn", "2a", 0, 0, 0], ["Mn", "4e", 0, 0, 0.3335], ["N", "4e", 0, 0, 0.1603]], "relaxed_in": "r²SCAN", "before_relaxation": {"source": "a calculated one from the Materials Project", "space_group": "I4/mmm", "cell": {"a": 2.863, "c": 12.051}, "sites": [["Mn", "2a", 0, 0, 0], ["Mn", "4e", 0, 0, 0.3311], ["N", "4e", 0, 0, 0.1599]]}}, "notes_on_the_results": {"notes": ["Through its 2 N, Mn1 shares corners with 10 Mn (Mn–N–Mn 92 to 180°). Through its 5 N, Mn2 shares edges with 8 Mn, and corners with 9 Mn (Mn–N–Mn 92 to 180°).", "Another structure of this formula, one built by analogy with a form of Cr₃N₂, in space group Ia-3, lies 66 meV per atom above the crystal.", "Its electrons could fill whole bands, but these overlap the next by at least 1.69 eV."]}, "run_times": {"relaxation_and_ground_state": ["r²SCAN single point, 15 runs (spin-polarised): from 4 s (5 atoms, 243 k-points) to 26 s (10 atoms, 512 k-points, light settings) on 4 vCPUs, summing to 3.3 min.", "r²SCAN single point (10 atoms, 576 k-points, spin-polarised, light settings): 5 s on 16 vCPUs (AMD EPYC 9R45).", "r²SCAN relaxation, 4 runs (spin-polarised): from 18 s (10 atoms, 864 k-points, 4 steps) to 40 s (5 atoms, 1,728 k-points, 5 steps) on 4 vCPUs, summing to 1.9 min.", "r²SCAN relaxation (10 atoms, 392 k-points, spin-polarised, 8 steps): 10 s on 16 vCPUs (AMD EPYC).", "r²SCAN single point with band energies (10 atoms, 864 k-points, bands at 207 k-points, spin-polarised): 36 s on 4 vCPUs (Intel Xeon 6975P-C).", "Together these used 27 vCPU-minutes."]}}